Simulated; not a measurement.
{"formula": "RbSrPu2I8", "space_group": "P2/m", "property": "plasma frequency and Fermi velocity", "method": {"name": "r²SCAN+U (U = 1 eV on Pu)", "program": "The DFT code and BoltzTraP2 26.3.1", "known_error": "In our tests on 28 metals, its plasma frequencies missed the measured ones by 13% in the median and were mostly too high, most of all in the magnets Fe and FeSn, at 1.7 and 2.6 times the measured."}, "notes": ["BoltzTraP2 interpolated the bands from 770 irreducible k-points. The sums over the Fermi surface are at 300 K, without spin–orbit coupling. The plasma frequency is Drude's, unscreened. All electrons are taken to have one mean free path λ, which isn't calculated. Correlations that make electrons heavier are left out.", "In reality an actinide's 5f bands are much changed by spin–orbit coupling and by correlation, which are left out, so these figures are only a rough guide wherever those bands reach the Fermi level.", "These figures depend on the U, and this method can leave a real Mott insulator metallic.", "These are the figures of the magnetic order that is given, and can change much with that order.", "The remaining notes are on the crystal's structure and ground state.", "In our tests, r²SCAN+U put plutonium's dihalides, Pu₂Cl₅ and Pu₂Br₅ 40 to 110 meV per atom below mixtures of the metal and the trihalide. That is doubtful, since a study of the phase diagram of Pu and PuCl₃ found no lower chloride (Los Alamos report LADC-5728).", "The ground state's moments on plutonium are the spins alone, without the orbital moments that spin–orbit coupling brings. The real moments on plutonium, and their order, may be quite different, and in many such metals they vanish.", "r²SCAN+U can choose the wrong magnetic order, or give one to a crystal that really has none."], "caution": "Some of these results are doubtful; see the notes after them.", "values": {"plasma_frequency_eV": 0.33, "rms_fermi_velocity_1e5_m_per_s": 0.65, "resistivity_times_mean_free_path_1e-16_ohm_m2": 315, "lowest_plasma_frequency_eV": 0.02, "highest_plasma_frequency_eV": 0.56, "resistivity_times_mean_free_path_along_best_axis_1e-16_ohm_m2": 107, "resistivity_times_mean_free_path_along_worst_axis_1e-16_ohm_m2": null, "spin_polarisation_of_current_percent": 100}, "structure": {"cell": {"a": 7.492, "b": 9.779, "c": 7.936, "beta": 91.22}, "sites": [["Rb", "1a", 0, 0, 0], ["Sr", "1b", 0, 0.5, 0], ["Pu", "2l", 0.5, 0.2513, 0.5], ["I", "2m", 0.2673, 0, 0.6287], ["I", "2n", 0.2595, 0.5, 0.6502], ["I", "4o", 0.2646, 0.2699, 0.1658]], "relaxed_in": "r²SCAN+U (U = 1 eV on Pu)", "starting_structure": "a calculated one from the Alexandria database"}, "ground_state": {"method": "r²SCAN+U", "program": "dft", "energy_above_hull_meV_per_atom": 41, "magnetic_order": "ferromagnetic", "kind_of_order_is_decided_in_this_method": false}, "notes_on_the_results": {"notes": ["The plasma frequency is 0.56 eV along b, 0.06 at 3° from [10−1] and 0.02 along [101], with a root mean square of 0.33.", "The resistivity times λ is 107 × 10⁻¹⁶ Ω m² along b, 7900 at 2° from [10−1] and 57000 along [101], with a harmonic mean of 315. A product of over 999 isn't given as a value, since it is only rough, and the k-mesh's noise can make it far too low.", "The mean plasma frequency is 0.33 eV for the majority spin and 0.00 eV for the minority spin, which add in squares. In these sums the two spins have 0.47 and 0.00 states per eV and atom. With one relaxation time, the current's spin polarisation is 100%, in favour of the majority spin.", "A plasma frequency under 0.2 eV may be mostly the k-mesh's noise.", "The remaining notes are on the crystal's structure and ground state.", "The magnetic order is undecided, since the lowest states are too close to rank with confidence.", "The ground state's Fermi level lies about 0.1 eV above a gap of about 0.9 eV, with 1 electron between them for every 12 atoms, and about 0.1 eV below a gap of about 0.7 eV, with 1 hole between them for every 12 atoms.", "The crystal comes out as a metal with its U, which suits insulators: a U favours moments, and an order of charges or orbitals that would open a gap can be missed."]}, "run_times": {"this_property": ["r²SCAN+U single point with band energies, 8 runs (12 atoms, 160 k-points, spin-polarised): from 5.3 min (bands at 48 k-points) to 19 min (bands at 320 k-points) on 16 vCPUs (Intel Xeon), summing to 71 min.", "BoltzTraP2, band interpolation and Boltzmann transport, 4 runs (12 atoms, 2 bands): from 2 s (48 irreducible k-points) to 3 s (770 irreducible k-points) on 4 vCPUs (AMD EPYC), summing to 10 s.", "Together these used 19 vCPU-hours."]}}